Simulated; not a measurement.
{"formula": "Nb2Ru3Sn2", "space_group": "R3m", "property": "Seebeck coefficient against doping and temperature", "of": {"carriers": "holes"}, "method": {"name": "Boltzmann equation at a constant relaxation time, on HSE06's bands with spin–orbit coupling, as our own script fitted them to its levels and r²SCAN's", "program": "The DFT code and BoltzTraP2 26.3.1", "known_error": "In our tests on 16 doped crystals with gaps under 1 eV in r²SCAN, it missed 66 measured coefficients by 20 μV/K in the median, and nine in ten by under 70."}, "notes": ["BoltzTraP2 interpolated the bands from 240 k-points that symmetry leaves distinct, and misses further points near the edges by about 2 meV.", "In an intermetallic compound of a transition metal, HSE06 can make the gap far too wide.", "Each mass is that of one parabolic band with as many holes and the same conductivity or Seebeck coefficient. Those are of the holes alone, and count the undoped crystal's own among them.", "The values without an axis are for grains of all orientations side by side.", "While one sign of carrier conducts, the coefficient depends on how the relaxation time changes with energy, and not on its length. The second set of values has scattering in proportion to the density of states, which in doped crystals missed measurements by more, nearly always falling short, and sometimes had the wrong sign.", "The highest power factor is sought among the dopings of 10¹⁷ to 10²¹ per cm³ that give the coefficient the carriers' own sign, and leave the Fermi level within 0.5 eV of the gap.", "Doping only moves the Fermi level in the static crystal's bands, which is crude at 10²¹ per cm³. Phonon drag and polarons are left out, and whether the crystal can be so doped or so heated isn't calculated.", "The remaining notes are on the crystal's structure and ground state.", "In an intermetallic compound, boride, carbide or silicide of a transition metal, the gap in r²SCAN can be too wide as well as too narrow."], "caution": "Some of these results are doubtful; see the notes after them.", "structure": {"cell": {"a": 4.44, "c": 21.544}, "sites": [["Nb", "3a", 0, 0, 0], ["Nb", "3a", 0, 0, 0.4931], ["Ru", "3a", 0, 0, 0.1235], ["Ru", "3a", 0, 0, 0.6191], ["Ru", "3a", 0, 0, 0.8717], ["Sn", "3a", 0, 0, 0.2535], ["Sn", "3a", 0, 0, 0.7425]], "relaxed_in": "r²SCAN", "starting_structure": "a calculated one from the Open Quantum Materials Database"}, "values": {"net_doping_per_cm3": [1e+18, 1e+19, 1e+20, 1e+21], "seebeck_coefficient_microvolt_per_K": {"300 K": [547, 355, 192, 52], "600 K": [632, 465, 272, 98], "900 K": [-23, 442, 321, 141]}, "seebeck_coefficient_with_scattering_by_density_of_states_microvolt_per_K": {"300 K": [426, 235, 105, 33], "600 K": [486, 375, 199, 60], "900 K": [-305, 238, 250, 84]}, "seebeck_coefficient_by_axis_microvolt_per_K": {"a": {"300 K": [597, 402, 215, 54], "600 K": [653, 482, 285, 100], "900 K": [31, 461, 328, 142]}, "c": {"300 K": [490, 298, 147, 46], "600 K": [587, 426, 241, 92], "900 K": [-132, 393, 301, 138]}}, "conductivity_over_relaxation_time_1e18_per_ohm_m_s": {"300 K": [0.036, 0.36, 3.5, 35], "600 K": [0.036, 0.35, 3.5, 33], "900 K": [0.17, 0.36, 3.2, 30]}, "conductivity_over_relaxation_time_by_axis_1e18_per_ohm_m_s": {"a": {"300 K": [0.029, 0.29, 3.5, 40], "600 K": [0.037, 0.36, 3.7, 38], "900 K": [0.17, 0.39, 3.6, 34]}, "c": {"300 K": [0.051, 0.48, 3.6, 24], "600 K": [0.034, 0.32, 3.0, 23], "900 K": [0.17, 0.3, 2.5, 21]}}, "undoped_seebeck_coefficient_microvolt_per_K": {"600 K": -253, "900 K": -155}, "undoped_seebeck_coefficient_with_scattering_by_density_of_states_microvolt_per_K": {"600 K": -511, "900 K": -355}, "undoped_seebeck_coefficient_by_axis_microvolt_per_K": {"a": {"600 K": -209, "900 K": -108}, "c": {"600 K": -331, "900 K": -245}}, "undoped_conductivity_over_relaxation_time_1e18_per_ohm_m_s": {"600 K": 0.011, "900 K": 0.18}, "undoped_conductivity_over_relaxation_time_by_axis_1e18_per_ohm_m_s": {"a": {"600 K": 0.01, "900 K": 0.18}, "c": {"600 K": 0.011, "900 K": 0.19}}, "undoped_carriers_of_each_sign_per_cm3": {"600 K": 9.1e+16, "900 K": 1.8e+18}, "fermi_level_below_the_valence_band_top_eV": {"300 K": [-0.09, -0.03, 0.05, 0.21], "600 K": [-0.25, -0.13, 0.0, 0.19], "900 K": [-0.37, -0.25, -0.07, 0.17]}, "conductivity_mass_in_electron_masses": {"300 K": [0.78, 0.79, 0.8, 0.81], "600 K": [0.8, 0.8, 0.81, 0.86], "900 K": [0.86, 0.86, 0.87, 0.95]}, "seebeck_mass_in_electron_masses": {"300 K": [1.5, 1.6, 1.9, 1.7], "600 K": [1.9, 1.9, 1.9, 1.8], "900 K": [1.9, 1.9, 1.9, 1.9]}, "highest_power_factor_over_relaxation_time_1e10_W_per_m_K2_s": {"300 K": 16, "600 K": 37, "900 K": 59}, "doping_at_that_power_factor_per_cm3": {"300 K": 3e+20, "600 K": 4e+20, "900 K": 8e+20}, "seebeck_coefficient_at_that_power_factor_microvolt_per_K": {"300 K": 127, "600 K": 154, "900 K": 157}, "gap_of_these_bands_eV": 0.69}, "ground_state": {"method": "r²SCAN", "program": "dft", "energy_above_hull_meV_per_atom": 0, "magnetic_order": "none"}, "notes_on_the_results": {"notes": ["The bands are r²SCAN's, corrected by a fit to HSE06's own levels at 44 k-points. Near the edges the fit misses a point that is left out of it by about 6 meV, on average.", "The bands have a gap of 0.69 eV, against a gap of 0.26 eV in r²SCAN with spin–orbit coupling. HSE06 was made self-consistent on a thin k-mesh, which can widen a narrow gap by about 0.05 eV.", "Within 0.3 eV of their top, the valence bands have maxima at Γ (one valley), at Γ (one valley, 0.05 eV lower) and at Γ (one valley, 0.07 eV lower).", "The undoped crystal's own electrons and holes change the coefficient by 10 μV/K or more up to 10¹⁸ per cm³ at 600 K and up to 10¹⁹ at 900 K, and the second set's often at heavier doping and lower temperature too. Those values, of which some even have their sign reversed, hang on the gap, and on giving electrons and holes the same relaxation time.", "The undoped values hang on the gap, and the coefficient above all on the assumption that electrons and holes have the same relaxation time. At 600 K they hold only for a perfect crystal, since a real one's defects can outnumber so few carriers. At 300 K the gap is too wide for the sums to give them."]}, "run_times": {"this_property": ["r²SCAN+SOC single point with band energies, 4 runs (7 atoms, 196 k-points): from 11 s (bands at 20 k-points) to 29 s (bands at 111 k-points) on 16 vCPUs (AMD EPYC), summing to 80 s.", "r²SCAN+SOC single point with band energies (7 atoms, 196 k-points, bands at 8 k-points): 27 s on 4 vCPUs (AMD EPYC).", "Gaussian-process model of a hybrid's correction to the bands, 3 runs: 1 to 2 s each on 4 vCPUs, summing to 4 s.", "HSE06+SOC single point with band energies, 2 runs (7 atoms, 32 k-points, light settings): 2.1 min (bands at 20 k-points) and 2.6 min (bands at 16 k-points) on 16 vCPUs (AMD EPYC).", "BoltzTraP2, band interpolation and Boltzmann transport (7 atoms, 18 bands, 240 irreducible k-points): 8 s on 4 vCPUs (Intel Xeon).", "BoltzTraP2, band interpolation and search for valleys (7 atoms, 18 bands, 240 irreducible k-points): 4 s on 4 vCPUs (AMD EPYC).", "Together these used 99 vCPU-minutes."]}}